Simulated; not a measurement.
{"formula": "PNH3F5", "space_group": "P2_1/c", "property": "band gap", "method": {"name": "HSE06, without phonons or spin–orbit coupling, but for the values that name the coupling", "program": "dft", "known_error": "In our tests on crystals of molecules or rare-gas atoms, HSE06's gap was 2 to 4.6 eV narrower than our G₀W₀'s and 3.8 narrower than one measured band gap, though 0.3 above one edge of absorption."}, "values": {"band_gap_eV": 10.06, "gap_type": "direct", "valence_top_at": "Γ", "conduction_bottom_at": "Γ", "least_direct_gap_eV": 10.06, "band_gap_with_spin_orbit_eV": 10.06}, "structure": {"cell": {"a": 4.699, "b": 8.947, "c": 9.428, "beta": 117.73}, "sites": [["P", "4e", 0.1417, 0.1147, 0.2487], ["N", "4e", 0.4621, 0.2294, 0.4025], ["H", "4e", 0.3381, 0.6661, 0.0322], ["H", "4e", 0.3869, 0.2274, 0.9798], ["H", "4e", 0.4737, 0.6834, 0.6466], ["F", "4e", 0.1167, 0.7303, 0.2466], ["F", "4e", 0.1332, 0.0202, 0.3918], ["F", "4e", 0.1642, 0.2176, 0.1121], ["F", "4e", 0.1383, 0.5171, 0.3851], ["F", "4e", 0.4143, 0.0057, 0.2489]], "relaxed_in": "r²SCAN+rVV10", "starting_structure": "a calculated one from the Materials Project"}, "ground_state": {"method": "r²SCAN+rVV10", "program": "dft", "energy_above_hull_meV_per_atom": 0, "band_gap_eV": 8.56, "magnetic_order": "none"}, "notes_on_the_results": {"notes": ["Spin–orbit coupling doesn't change the gap in r²SCAN on this structure, and so is taken not to change HSE06's."]}, "run_times": {"this_property": ["HSE06 single point with band energies (40 atoms, 16 k-points, bands at 6 k-points): 21 s on 16 vCPUs (Intel Xeon).", "r²SCAN single point (40 atoms, 36 k-points): 36 s on 4 vCPUs (Intel Xeon).", "r²SCAN single point (40 atoms, 108 k-points): 15 s on 16 vCPUs (Intel Xeon).", "r²SCAN single point with band energies, 2 runs (40 atoms, 36 k-points): 11 s (bands at 37 k-points) and 31 s (bands at 71 k-points) on 16 vCPUs.", "r²SCAN+SOC single point with band energies (40 atoms, 36 k-points, with a search for the band edges over many further k-points): 25 s on 16 vCPUs (Intel Xeon).", "Together these used 30 vCPU-minutes.", "Of these, the runs added for a study of the band edges with spin–orbit coupling (methods run: r²SCAN, r²SCAN+SOC) used 24 vCPU-minutes.", "A calculation may also rest on runs that weren't added for it."]}}